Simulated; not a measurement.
{"formula": "Au4Sn2Bi3", "space_group": "C2/m", "property": "plasma frequency and Fermi velocity", "method": {"name": "r²SCAN+rVV10", "program": "The DFT code and BoltzTraP2 26.3.1", "known_error": "In our tests on 28 metals, its plasma frequencies missed the measured ones by 13% in the median and were mostly too high, most of all in the magnets Fe and FeSn, at 1.7 and 2.6 times the measured."}, "notes": ["BoltzTraP2 interpolated the bands from 16188 irreducible k-points. The sums over the Fermi surface are at 300 K, without spin–orbit coupling. The plasma frequency is Drude's, unscreened. All electrons are taken to have one mean free path λ, which isn't calculated. Correlations that make electrons heavier are left out."], "values": {"plasma_frequency_eV": 6.93, "rms_fermi_velocity_1e5_m_per_s": 10.0, "resistivity_times_mean_free_path_1e-16_ohm_m2": 10.9, "lowest_plasma_frequency_eV": 6.74, "highest_plasma_frequency_eV": 7.04, "resistivity_times_mean_free_path_along_best_axis_1e-16_ohm_m2": 10.1, "resistivity_times_mean_free_path_along_worst_axis_1e-16_ohm_m2": 11.6}, "structure": {"cell": {"a": 13.09, "b": 4.217, "c": 8.85, "beta": 114.68}, "sites": [["Au", "4i", 0.0225, 0, 0.6734], ["Au", "4i", 0.3256, 0, 0.873], ["Sn", "4i", 0.3283, 0, 0.1885], ["Bi", "2a", 0, 0, 0], ["Bi", "4i", 0.3605, 0, 0.5744]], "relaxed_in": "r²SCAN+rVV10", "starting_structure": "a calculated one from the Alexandria database"}, "ground_state": {"method": "r²SCAN+rVV10", "program": "dft", "energy_above_hull_meV_per_atom": 46, "magnetic_order": "none"}, "notes_on_the_results": {"notes": ["The plasma frequency is 7.04 eV at 8° from c, 7.00 along b and 6.74 at 8° from the normal to the bc plane, with a root mean square of 6.93. On their own k-mesh, these sums have 0.45 states per eV and atom at the Fermi level.", "The resistivity times λ is 10.1 × 10⁻¹⁶ Ω m² at 8° from c, 11.1 along b and 11.6 at 8° from the normal to the bc plane, with a harmonic mean of 10.9."]}, "run_times": {"this_property": ["r²SCAN+rVV10 single point with band energies, 28 runs (9 atoms, 240 k-points): from 10 s (bands at 112 k-points) to 62 s (bands at 1,245 k-points) on 16 vCPUs, summing to 17 min.", "BoltzTraP2, band interpolation and Boltzmann transport, 4 runs (9 atoms, 8 bands): from 14 s (112 irreducible k-points) to 29 s (1,909 irreducible k-points) on 4 vCPUs (Intel Xeon), summing to 81 s.", "BoltzTraP2, band interpolation and Boltzmann transport, 2 runs (9 atoms, 8 bands): 86 s (5,521 irreducible k-points) and 17 min (16,188 irreducible k-points) on 32 vCPUs (Intel Xeon).", "Together these used 15 vCPU-hours."]}}